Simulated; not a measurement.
{"formula": "C17H13AgClN3S", "space_group": "P-1", "property": "band gap", "method": {"name": "HSE06, without phonons or spin–orbit coupling, but for the values that name the coupling", "program": "dft", "known_error": ""}, "notes": ["HSE06's band edges were sought on its k-mesh, at points where the ground state's bands lie at or near their edges, and where its own levels pointed to a narrower gap. So a place that symmetry doesn't fix is usually taken from those bands, and is only rough.", "Coordinates of k are in the reciprocal axes of the conventional cell."], "structure": {"cell": {"a": 9.322, "b": 9.48, "c": 9.813, "alpha": 105.09, "beta": 102.62, "gamma": 107.89}, "sites": [["Ag", "2i", 0.0041, 0.0027, 0.3119], ["C", "2i", 0.0243, 0.2781, 0.0167], ["C", "2i", 0.1328, 0.9877, 0.1648], ["C", "2i", 0.1746, 0.5248, 0.1553], ["C", "2i", 0.1758, 0.4564, 0.6289], ["C", "2i", 0.2166, 0.9096, 0.9674], ["C", "2i", 0.2128, 0.6127, 0.6368], ["C", "2i", 0.2331, 0.6696, 0.2725], ["C", "2i", 0.2518, 0.5066, 0.0468], ["C", "2i", 0.2949, 0.3968, 0.644], ["C", "2i", 0.3219, 0.0567, 0.0578], ["C", "2i", 0.3437, 0.2503, 0.3065], ["C", "2i", 0.3674, 0.7907, 0.2801], ["C", "2i", 0.3685, 0.7094, 0.6597], ["C", "2i", 0.3859, 0.6281, 0.0537], ["C", "2i", 0.4436, 0.7703, 0.1725], ["C", "2i", 0.451, 0.4941, 0.668], ["C", "2i", 0.4892, 0.6508, 0.6766], ["N", "2i", 0.045, 0.3919, 0.1346], ["N", "2i", 0.1015, 0.8689, 0.0349], ["N", "2i", 0.2688, 0.101, 0.1771], ["H", "2i", 0.0546, 0.3803, 0.6106], ["H", "2i", 0.12, 0.6593, 0.6235], ["H", "2i", 0.1756, 0.6865, 0.3566], ["H", "2i", 0.2128, 0.8296, 0.865], ["H", "2i", 0.2668, 0.2744, 0.6363], ["H", "2i", 0.2678, 0.3176, 0.2978], ["H", "2i", 0.3404, 0.2157, 0.4041], ["H", "2i", 0.4296, 0.132, 0.0488], ["H", "2i", 0.3947, 0.8301, 0.6623], ["H", "2i", 0.4145, 0.9029, 0.3718], ["H", "2i", 0.4437, 0.6108, 0.9695], ["H", "2i", 0.4565, 0.553, 0.3224], ["H", "2i", 0.4489, 0.1337, 0.8149], ["S", "2i", 0.1564, 0.3153, 0.9163], ["Cl", "2i", 0.1775, 0.9533, 0.5598]], "relaxed_in": "r²SCAN+rVV10", "starting_structure": "a measured one from the Crystallography Open Database"}, "values": {"band_gap_eV": 3.67, "gap_type": "indirect", "valence_top_at": "Γ", "conduction_bottom_at": "zone-boundary point k = (0.5, −0.5, 0.5)", "least_direct_gap_eV": 3.75, "least_direct_gap_at": "near k = (0.37, −0.48, 0.34)", "band_gap_with_spin_orbit_eV": 3.66}, "ground_state": {"method": "r²SCAN+rVV10", "program": "dft", "energy_above_hull_meV_per_atom": 247, "band_gap_eV": 2.72, "magnetic_order": "none"}, "notes_on_the_results": {"notes": ["The gap with spin–orbit coupling is HSE06's, less the 0.01 eV that the coupling takes from the gap in r²SCAN on this structure."]}, "run_times": {"this_property": ["HSE06 single point with band energies (72 atoms, 12 k-points, bands at 7 k-points): 40 s on 32 vCPUs (Intel Xeon).", "r²SCAN single point, 2 runs (72 atoms): 20 s (18 k-points) and 44 s (4×4×4 k-mesh) on 16 vCPUs (Intel Xeon).", "r²SCAN single point with band energies, 3 runs (72 atoms, 18 k-points): from 21 s (bands at 53 k-points) to 47 s (bands at 76 k-points) on 16 vCPUs, summing to 97 s.", "r²SCAN+SOC single point with band energies (72 atoms, 18 k-points, with a search for the band edges over many further k-points): 90 s on 16 vCPUs (Intel Xeon).", "Together these used 88 vCPU-minutes.", "Of these, the runs added for a study of the band edges with spin–orbit coupling (methods run: r²SCAN, r²SCAN+SOC) used 67 vCPU-minutes.", "A calculation may also rest on runs that weren't added for it."]}}